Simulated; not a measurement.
{"formula": "Co2SiO4", "space_group": "Pnma", "property": "the elastic constants, and the bulk, shear and Young's moduli", "method": {"name": "small strains, starting from the crystal as relaxed in optB88-vdW", "program": "VASP 6.6.1", "run_in": "optB88-vdW", "as_run": ["VASP strained the relaxed crystal, in optB88-vdW."], "in_general": "The cell is strained slightly along each independent direction, its atoms are relaxed, and the elastic constants are read from the stresses, in the ground state's own method and magnetic order. The moduli are Hill's means for a dense polycrystal at 0 K. They say how a perfect crystal gives at first, and nothing of when it yields or breaks. Our DFT code, VASP or ABINIT gives the forces and stresses, and our own scripts fit the constants to them. Outside our DFT code they also relax the atoms, and they correct VASP's stress for its cutoff."}, "notes": ["VASP strained the relaxed crystal, in optB88-vdW."], "values": {"bulk_modulus_in_GPa": null, "shear_modulus_in_GPa": null, "Young's_modulus_in_GPa": null}, "structure": {"cell": {"a": 10.114, "b": 5.963, "c": 4.848}, "sites": [["Co", "4a", 0, 0, 0], ["Co", "4c", 0.2286, 0.25, 0.4947], ["Si", "4c", 0.4061, 0.25, 0.9279], ["O", "4c", 0.0578, 0.25, 0.7117], ["O", "4c", 0.4071, 0.25, 0.2663], ["O", "8d", 0.163, 0.5295, 0.2785]], "relaxed_in": "optB88-vdW", "starting_structure": "a measured one from the Crystallography Open Database"}, "notes_on_the_results": {"notes": ["Stiffness: no result. A strained cell's calculation didn't finish."]}, "run_times": {"this_calculation": ["The learned potential PET-OMat, finite-difference Hessian to precondition DFT's relaxation, 3 runs (28 atoms): 12 to 14 s each on 4 vCPUs (Intel Xeon), summing to 39 s.", "VASP, optB88-vdW relaxation in a fixed cell for the elastic constants, 2 runs (28 atoms, 720 k-points, spin-polarised): 6.0 h (5 steps) and 7.0 h (8 steps) on 32 vCPUs.", "VASP, optB88-vdW relaxation in a fixed cell for the elastic constants, unfinished (28 atoms, 720 k-points, spin-polarised): 10 h on 32 vCPUs (Intel Xeon).", "Together these used 738 vCPU-hours."]}}